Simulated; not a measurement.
{"formula": "Pd12Au3Sn", "space_group": "P4/mmm", "property": "plasma frequency and Fermi velocity", "method": {"name": "r²SCAN", "program": "The DFT code and BoltzTraP2 26.3.1", "known_error": "In our tests on 28 metals, its plasma frequencies missed the measured ones by 13% in the median and were mostly too high, most of all in the magnets Fe and FeSn, at 1.7 and 2.6 times the measured."}, "notes": ["BoltzTraP2 interpolated the bands from 9843 irreducible k-points. The sums over the Fermi surface are at 300 K, without spin–orbit coupling. The plasma frequency is Drude's, unscreened. All electrons are taken to have one mean free path λ, which isn't calculated. Correlations that make electrons heavier are left out."], "values": {"plasma_frequency_eV": 4.66, "rms_fermi_velocity_1e5_m_per_s": 3.65, "resistivity_times_mean_free_path_1e-16_ohm_m2": 10.4, "lowest_plasma_frequency_eV": 4.33, "highest_plasma_frequency_eV": 4.81, "resistivity_times_mean_free_path_along_best_axis_1e-16_ohm_m2": 9.76, "resistivity_times_mean_free_path_along_worst_axis_1e-16_ohm_m2": 11.9}, "structure": {"cell": {"a": 3.999, "c": 15.654}, "sites": [["Pd", "1a", 0, 0, 0], ["Pd", "1b", 0, 0, 0.5], ["Pd", "2g", 0, 0, 0.2493], ["Pd", "4i", 0, 0.5, 0.1247], ["Pd", "4i", 0, 0.5, 0.376], ["Au", "1c", 0.5, 0.5, 0], ["Au", "2h", 0.5, 0.5, 0.2498], ["Sn", "1d", 0.5, 0.5, 0.5]], "relaxed_in": "r²SCAN", "starting_structure": "a calculated one from the Alexandria database"}, "ground_state": {"method": "r²SCAN", "program": "dft", "energy_above_hull_meV_per_atom": 12, "magnetic_order": "none"}, "notes_on_the_results": {"notes": ["The plasma frequency is 4.81 eV in the ab plane and 4.33 along c, with a root mean square of 4.66. On their own k-mesh, these sums have 0.97 states per eV and atom at the Fermi level.", "The resistivity times λ is 9.76 × 10⁻¹⁶ Ω m² in the ab plane and 11.9 along c, with a harmonic mean of 10.4."]}, "run_times": {"this_property": ["r²SCAN single point with band energies, 70 runs (16 atoms, 196 k-points): from 12 s (bands at 44 k-points) to 1.9 min (bands at 281 k-points) on 16 vCPUs, summing to 54 min.", "BoltzTraP2, band interpolation and Boltzmann transport, 5 runs (16 atoms, 17 bands): from 6 s (44 irreducible k-points) to 21 s (1,356 irreducible k-points) on 4 vCPUs (AMD EPYC), summing to 50 s.", "BoltzTraP2, band interpolation and Boltzmann transport, 2 runs (16 atoms, 17 bands): 73 s (3,655 irreducible k-points) and 7.7 min (9,843 irreducible k-points) on 32 vCPUs.", "Together these used 19 vCPU-hours."]}}